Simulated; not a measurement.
{"series": "Atoms on a site of W, in monolayer WSe₂", "what_changes": "what is put in", "about": "These values are gathered from the members' own records, and the series may have further members that aren't given here. A pair of members is compared in the methods that have both. The methods disagree on it if two put it in opposite orders, each by more than any stated margin, and it's otherwise too close to tell if one is within that margin. Signs are counted likewise. A percentage is null where the mean size is within the margin. Agreement between methods doesn't show that they're right.", "quantities": [{"quantity": "the neutral defect's formation energy, with every element from its own phase, in eV", "methods_and_checks": ["Plane-wave DFT, of single defects or pairs in free-standing monolayers, in cells of 72 to 252 sites at Γ, with no spin–orbit coupling. Each charge's lowest shape and spin was searched for, and charged cells are corrected to a lone defect. HSE06, r²SCAN+rVV10 and rev-vdW-DF2 are relaxed on their own lattices. The screened hybrid, whose exact exchange follows the sheet's screening, is a single point on HSE06's structure. X_Y is X on a site of Y, v a vacancy, ad an adatom and i an interstitial. The levels missed their lab check, by about 15% of the gap against 12 that were measured on substrates, and ordered those no better than chance. HSE06's type of doping was right in 24 of 26 cases. No formation energy was checked against a measurement."], "members": [{"member": "v_W", "HSE06": 6.1, "r²SCAN+rVV10": 5.49, "rev-vdW-DF2": 5.16}, {"member": "Li_W", "HSE06": 3.57, "r²SCAN+rVV10": 3.03, "rev-vdW-DF2": 2.95}, {"member": "Be_W", "HSE06": 4.02, "r²SCAN+rVV10": 3.66, "rev-vdW-DF2": 3.61}, {"member": "B_W", "HSE06": 5.1, "r²SCAN+rVV10": 4.74, "rev-vdW-DF2": 4.56}, {"member": "C_W", "note": "At the charge 0, r²SCAN+rVV10 has another shape or spin than HSE06, and rev-vdW-DF2 starts from that.", "HSE06": 7.48, "r²SCAN+rVV10": 7.08, "rev-vdW-DF2": 6.7}, {"member": "N_W", "HSE06": 7.42, "r²SCAN+rVV10": 6.63, "rev-vdW-DF2": 6.24}, {"member": "Na_W", "HSE06": 4.58, "r²SCAN+rVV10": 3.83, "rev-vdW-DF2": 3.87}, {"member": "Mg_W", "note": "At the charge 0, r²SCAN+rVV10 has another shape or spin than HSE06, and rev-vdW-DF2 starts from that.", "HSE06": 2.83, "r²SCAN+rVV10": 2.35, "rev-vdW-DF2": 2.44}, {"member": "Al_W", "HSE06": 2.59, "r²SCAN+rVV10": 2.35, "rev-vdW-DF2": 2.46}, {"member": "Si_W", "HSE06": 3.76, "r²SCAN+rVV10": 3.48, "rev-vdW-DF2": 3.46}, {"member": "P_W", "HSE06": 4.65, "r²SCAN+rVV10": 4.27, "rev-vdW-DF2": 4.03}, {"member": "K_W", "HSE06": 6.29, "r²SCAN+rVV10": 5.39, "rev-vdW-DF2": 5.29}, {"member": "Ca_W", "HSE06": 2.21, "r²SCAN+rVV10": 1.48, "rev-vdW-DF2": 1.55}, {"member": "Sc_W", "HSE06": -0.36, "r²SCAN+rVV10": -0.7, "rev-vdW-DF2": -0.41}, {"member": "Ti_W", "HSE06": -0.68, "r²SCAN+rVV10": -0.89, "rev-vdW-DF2": -0.66}, {"member": "V_W", "note": "Its reservoir is a metal that HSE06 suits poorly.", "r²SCAN+rVV10": -0.3, "rev-vdW-DF2": -0.22}, {"member": "Cr_W", "note": "Its reservoir is a metal that HSE06 suits poorly.", "HSE06": 1.17, "r²SCAN+rVV10": 0.6, "rev-vdW-DF2": 0.35}, {"member": "Mn_W", "note": "Its reservoir is a metal that HSE06 suits poorly.", "HSE06": 2.01, "r²SCAN+rVV10": 1.37, "rev-vdW-DF2": 1.32}, {"member": "Fe_W", "note": "Its reservoir is a metal that HSE06 suits poorly.", "HSE06": 2.67, "r²SCAN+rVV10": 2.67, "rev-vdW-DF2": 2.18}, {"member": "Co_W", "note": "Its reservoir is a metal that HSE06 suits poorly.", "HSE06": 3.31, "r²SCAN+rVV10": 3.15, "rev-vdW-DF2": 2.99}, {"member": "Ni_W", "note": "Its reservoir is a metal that HSE06 suits poorly.", "HSE06": 3.68, "r²SCAN+rVV10": 3.38, "rev-vdW-DF2": 3.32}, {"member": "Cu_W", "note": "At the charge 0, r²SCAN+rVV10 has another shape or spin than HSE06, and rev-vdW-DF2 starts from that.", "HSE06": 4.93, "r²SCAN+rVV10": 4.59, "rev-vdW-DF2": 4.51}, {"member": "Zn_W", "HSE06": 4.39, "r²SCAN+rVV10": 4.04, "rev-vdW-DF2": 4.08}, {"member": "Ga_W", "HSE06": 3.89, "r²SCAN+rVV10": 3.6, "rev-vdW-DF2": 3.71}, {"member": "Ge_W", "note": "At the charge 0, r²SCAN+rVV10 has another shape or spin than HSE06, and rev-vdW-DF2 starts from that.", "HSE06": 4.61, "r²SCAN+rVV10": 4.25, "rev-vdW-DF2": 4.02}, {"member": "As_W", "HSE06": 4.81, "r²SCAN+rVV10": 4.44, "rev-vdW-DF2": 4.21}, {"member": "Se_W", "HSE06": 5.52, "r²SCAN+rVV10": 5.02, "rev-vdW-DF2": 4.68}, {"member": "Sr_W", "HSE06": 3.28, "r²SCAN+rVV10": 2.54, "rev-vdW-DF2": 2.6}, {"member": "Zr_W", "HSE06": -0.98, "r²SCAN+rVV10": -1.19, "rev-vdW-DF2": -0.92}, {"member": "Nb_W", "note": "The defect overlaps its images, so this value depends on the cell's size. In r²SCAN+rVV10 it moves by +0.15 eV from Γ to the zone's boundary. In r²SCAN+rVV10 and rev-vdW-DF2 a carrier spreads over the cell, unlike in HSE06.", "HSE06": -0.88, "r²SCAN+rVV10": -0.96, "rev-vdW-DF2": -0.81}, {"member": "Mo_W", "HSE06": -0.38, "r²SCAN+rVV10": -0.44, "rev-vdW-DF2": -0.38}, {"member": "Ru_W", "note": "Its reservoir is a metal that HSE06 suits poorly.", "HSE06": 1.83, "r²SCAN+rVV10": 2.01, "rev-vdW-DF2": 1.98}, {"member": "Rh_W", "note": "Its reservoir is a metal that HSE06 suits poorly.", "HSE06": 2.69, "r²SCAN+rVV10": 2.8, "rev-vdW-DF2": 2.78}, {"member": "Pd_W", "note": "Its reservoir is a metal that HSE06 suits poorly.", "HSE06": 3.74, "r²SCAN+rVV10": 3.6, "rev-vdW-DF2": 3.5}, {"member": "Ag_W", "note": "At the charge 0, r²SCAN+rVV10 has another shape or spin than HSE06, and rev-vdW-DF2 starts from that.", "HSE06": 5.81, "r²SCAN+rVV10": 5.36, "rev-vdW-DF2": 5.26}, {"member": "Cd_W", "HSE06": 4.99, "r²SCAN+rVV10": 4.47, "rev-vdW-DF2": 4.56}, {"member": "In_W", "HSE06": 4.28, "r²SCAN+rVV10": 3.81, "rev-vdW-DF2": 4.11}, {"member": "Sn_W", "HSE06": 4.57, "r²SCAN+rVV10": 4.17, "rev-vdW-DF2": 4.19}, {"member": "Sb_W", "HSE06": 5.02, "r²SCAN+rVV10": 4.64, "rev-vdW-DF2": 4.47}, {"member": "Ba_W", "HSE06": 4.64, "r²SCAN+rVV10": 3.94, "rev-vdW-DF2": 3.9}, {"member": "La_W", "HSE06": 1.28, "r²SCAN+rVV10": 0.92, "rev-vdW-DF2": 1.15}, {"member": "Lu_W", "HSE06": 0.06, "r²SCAN+rVV10": -0.42, "rev-vdW-DF2": -0.03}, {"member": "Hf_W", "HSE06": -0.79, "r²SCAN+rVV10": -1.02, "rev-vdW-DF2": -0.73}, {"member": "Ta_W", "note": "The defect overlaps its images, so this value depends on the cell's size. In r²SCAN+rVV10 it moves by +0.13 eV from Γ to the zone's boundary. In rev-vdW-DF2 a carrier spreads over the cell, unlike in HSE06.", "HSE06": -0.7, "r²SCAN+rVV10": -0.75, "rev-vdW-DF2": -0.61}, {"member": "Re_W", "note": "Its reservoir is a metal that HSE06 suits poorly.", "HSE06": 1.5, "r²SCAN+rVV10": 1.55, "rev-vdW-DF2": 1.57}, {"member": "Os_W", "note": "Its reservoir is a metal that HSE06 suits poorly.", "HSE06": 2.53, "r²SCAN+rVV10": 2.65, "rev-vdW-DF2": 2.57}, {"member": "Ir_W", "note": "Its reservoir is a metal that HSE06 suits poorly.", "HSE06": 3.16, "r²SCAN+rVV10": 3.27, "rev-vdW-DF2": 3.16}, {"member": "Pt_W", "note": "Its reservoir is a metal that HSE06 suits poorly.", "HSE06": 3.58, "r²SCAN+rVV10": 3.53, "rev-vdW-DF2": 3.46}, {"member": "Au_W", "HSE06": 5.86, "r²SCAN+rVV10": 5.45, "rev-vdW-DF2": 5.34}, {"member": "Hg_W", "HSE06": 6.22, "r²SCAN+rVV10": 5.82, "rev-vdW-DF2": 5.75}, {"member": "Tl_W", "HSE06": 5.93, "r²SCAN+rVV10": 5.45, "rev-vdW-DF2": 5.55}, {"member": "Pb_W", "HSE06": 5.75, "r²SCAN+rVV10": 5.2, "rev-vdW-DF2": 5.15}, {"member": "Bi_W", "HSE06": 5.46, "r²SCAN+rVV10": 5.01, "rev-vdW-DF2": 4.81}]}, {"quantity": "the (+1/0) level, in eV above the middle of each method's own gap", "methods_and_checks": ["Plane-wave DFT, of single defects or pairs in free-standing monolayers, in cells of 72 to 252 sites at Γ, with no spin–orbit coupling. Each charge's lowest shape and spin was searched for, and charged cells are corrected to a lone defect. HSE06, r²SCAN+rVV10 and rev-vdW-DF2 are relaxed on their own lattices. The screened hybrid, whose exact exchange follows the sheet's screening, is a single point on HSE06's structure. X_Y is X on a site of Y, v a vacancy, ad an adatom and i an interstitial. The levels missed their lab check, by about 15% of the gap against 12 that were measured on substrates, and ordered those no better than chance. HSE06's type of doping was right in 24 of 26 cases. No formation energy was checked against a measurement."], "members": [{"member": "v_W", "note": "HSE06's gap is 2.08 eV. At the charge +1, r²SCAN+rVV10 has another shape or spin than HSE06, and rev-vdW-DF2 starts from that.", "HSE06": -0.91, "screened hybrid": -0.92, "r²SCAN+rVV10": -0.88, "rev-vdW-DF2": -0.89}, {"member": "Li_W", "note": "HSE06's gap is 2.08 eV.", "HSE06": -0.87, "screened hybrid": -0.85, "r²SCAN+rVV10": -0.81, "rev-vdW-DF2": -0.79}, {"member": "Be_W", "note": "HSE06's gap is 2.08 eV.", "HSE06": -0.94, "screened hybrid": -0.91, "r²SCAN+rVV10": -0.87, "rev-vdW-DF2": -0.83}, {"member": "B_W", "note": "HSE06's gap is 2.08 eV.", "HSE06": -0.83, "screened hybrid": -0.81, "r²SCAN+rVV10": -0.81, "rev-vdW-DF2": -0.83}, {"member": "C_W", "note": "HSE06's gap is 2.08 eV. At the charge 0, r²SCAN+rVV10 has another shape or spin than HSE06, and rev-vdW-DF2 starts from that.", "HSE06": -0.83, "screened hybrid": -0.74, "r²SCAN+rVV10": -0.77, "rev-vdW-DF2": -0.82}, {"member": "N_W", "note": "HSE06's gap is 2.08 eV.", "HSE06": -0.89, "screened hybrid": -0.87, "r²SCAN+rVV10": -0.86, "rev-vdW-DF2": -0.76}, {"member": "Na_W", "note": "HSE06's gap is 2.08 eV.", "HSE06": -0.88, "screened hybrid": -0.86, "r²SCAN+rVV10": -0.83, "rev-vdW-DF2": -0.81}, {"member": "Mg_W", "note": "HSE06's gap is 2.08 eV. At the charge 0, r²SCAN+rVV10 has another shape or spin than HSE06, and rev-vdW-DF2 starts from that.", "HSE06": -0.94, "screened hybrid": -0.91, "r²SCAN+rVV10": -0.87, "rev-vdW-DF2": -0.85}, {"member": "Al_W", "note": "HSE06's gap is 2.08 eV.", "HSE06": -1.05, "screened hybrid": -1.01, "r²SCAN+rVV10": -0.97, "rev-vdW-DF2": -0.9}, {"member": "Si_W", "note": "HSE06's gap is 2.08 eV.", "HSE06": -0.99, "screened hybrid": -0.95, "r²SCAN+rVV10": -0.9}, {"member": "P_W", "note": "HSE06's gap is 2.08 eV. At the charge +1, r²SCAN+rVV10 has another shape or spin than HSE06, and rev-vdW-DF2 starts from that.", "HSE06": -0.87, "screened hybrid": -0.85, "rev-vdW-DF2": -0.81}, {"member": "K_W", "note": "HSE06's gap is 2.08 eV.", "HSE06": -0.88, "screened hybrid": -0.86, "r²SCAN+rVV10": -0.83, "rev-vdW-DF2": -0.81}, {"member": "Ca_W", "note": "HSE06's gap is 2.08 eV.", "HSE06": -1.0, "screened hybrid": -0.98, "r²SCAN+rVV10": -0.94, "rev-vdW-DF2": -0.92}, {"member": "Sc_W", "note": "HSE06's gap is 2.08 eV.", "HSE06": -1.13, "screened hybrid": -1.1, "r²SCAN+rVV10": -1.03, "rev-vdW-DF2": -0.98}, {"member": "Ti_W", "note": "HSE06's gap is 2.08 eV.", "HSE06": -1.12, "screened hybrid": -1.09, "r²SCAN+rVV10": -1.02, "rev-vdW-DF2": -1.01}, {"member": "V_W", "note": "HSE06's gap is 2.08 eV.", "HSE06": -1.19, "screened hybrid": -1.17, "r²SCAN+rVV10": -1.1}, {"member": "Cr_W", "note": "HSE06's gap is 2.08 eV.", "HSE06": -1.21, "screened hybrid": -1.2}, {"member": "Mn_W", "note": "HSE06's gap is 2.08 eV.", "HSE06": -0.61, "r²SCAN+rVV10": -0.5, "rev-vdW-DF2": -0.37}, {"member": "Fe_W", "note": "HSE06's gap is 2.08 eV.", "HSE06": -1.02, "screened hybrid": -0.82, "r²SCAN+rVV10": -0.59, "rev-vdW-DF2": -0.5}, {"member": "Co_W", "note": "HSE06's gap is 2.08 eV.", "HSE06": -0.79, "screened hybrid": -0.74, "r²SCAN+rVV10": -0.67, "rev-vdW-DF2": -0.55}, {"member": "Ni_W", "note": "HSE06's gap is 2.08 eV.", "HSE06": -0.83, "screened hybrid": -0.8, "r²SCAN+rVV10": -0.77, "rev-vdW-DF2": -0.74}, {"member": "Cu_W", "note": "HSE06's gap is 2.08 eV. At the charge +1, r²SCAN+rVV10 has another shape or spin than HSE06, and rev-vdW-DF2 starts from that. At the charge 0, r²SCAN+rVV10 has another shape or spin than HSE06, and rev-vdW-DF2 starts from that.", "HSE06": -0.87, "screened hybrid": -0.85, "r²SCAN+rVV10": -0.77, "rev-vdW-DF2": -0.78}, {"member": "Zn_W", "note": "HSE06's gap is 2.08 eV.", "HSE06": -0.9, "screened hybrid": -0.87, "rev-vdW-DF2": -0.8}, {"member": "Ga_W", "note": "HSE06's gap is 2.08 eV.", "HSE06": -1.02, "screened hybrid": -0.98, "r²SCAN+rVV10": -0.93, "rev-vdW-DF2": -0.85}, {"member": "Ge_W", "note": "HSE06's gap is 2.08 eV. At the charge 0, r²SCAN+rVV10 has another shape or spin than HSE06, and rev-vdW-DF2 starts from that.", "HSE06": -0.87, "screened hybrid": -0.88}, {"member": "As_W", "note": "HSE06's gap is 2.08 eV.", "HSE06": -0.91, "screened hybrid": -0.88, "r²SCAN+rVV10": -0.85, "rev-vdW-DF2": -0.83}, {"member": "Se_W", "note": "HSE06's gap is 2.08 eV.", "screened hybrid": -0.81, "r²SCAN+rVV10": -0.8, "rev-vdW-DF2": -0.85}, {"member": "Sr_W", "note": "HSE06's gap is 2.08 eV.", "HSE06": -1.01, "screened hybrid": -0.99, "r²SCAN+rVV10": -0.95, "rev-vdW-DF2": -0.92}, {"member": "Zr_W", "note": "HSE06's gap is 2.08 eV.", "HSE06": -1.14, "screened hybrid": -1.1, "r²SCAN+rVV10": -1.04, "rev-vdW-DF2": -1.03}, {"member": "Nb_W", "note": "HSE06's gap is 2.08 eV. The defect overlaps its images, so this value depends on the cell's size.", "HSE06": -1.25}, {"member": "Mo_W", "note": "No such level was found in or near the gap."}, {"member": "Ru_W", "note": "HSE06's gap is 2.08 eV.", "HSE06": -0.41, "screened hybrid": -0.34, "r²SCAN+rVV10": -0.33, "rev-vdW-DF2": -0.38}, {"member": "Rh_W", "note": "HSE06's gap is 2.08 eV.", "HSE06": -0.42, "screened hybrid": -0.44, "r²SCAN+rVV10": -0.43, "rev-vdW-DF2": -0.35}, {"member": "Pd_W", "note": "HSE06's gap is 2.08 eV.", "HSE06": -0.72, "screened hybrid": -0.7, "r²SCAN+rVV10": -0.68, "rev-vdW-DF2": -0.69}, {"member": "Ag_W", "note": "HSE06's gap is 2.08 eV. At the charge 0, r²SCAN+rVV10 has another shape or spin than HSE06, and rev-vdW-DF2 starts from that.", "HSE06": -0.77, "screened hybrid": -0.74, "r²SCAN+rVV10": -0.68, "rev-vdW-DF2": -0.63}, {"member": "Cd_W", "note": "HSE06's gap is 2.08 eV.", "HSE06": -0.85, "screened hybrid": -0.83, "r²SCAN+rVV10": -0.8, "rev-vdW-DF2": -0.77}, {"member": "In_W", "note": "HSE06's gap is 2.08 eV.", "HSE06": -0.99, "screened hybrid": -0.96, "r²SCAN+rVV10": -0.93, "rev-vdW-DF2": -0.87}, {"member": "Sn_W", "note": "HSE06's gap is 2.08 eV.", "HSE06": -0.76, "screened hybrid": -0.73, "r²SCAN+rVV10": -0.72, "rev-vdW-DF2": -0.78}, {"member": "Sb_W", "note": "HSE06's gap is 2.08 eV.", "HSE06": -0.93, "screened hybrid": -0.92, "r²SCAN+rVV10": -0.88, "rev-vdW-DF2": -0.88}, {"member": "Ba_W", "note": "HSE06's gap is 2.08 eV.", "HSE06": -0.86, "screened hybrid": -0.83, "r²SCAN+rVV10": -0.81, "rev-vdW-DF2": -0.78}, {"member": "La_W", "note": "HSE06's gap is 2.08 eV.", "HSE06": -1.17, "screened hybrid": -1.13, "r²SCAN+rVV10": -1.06, "rev-vdW-DF2": -1.0}, {"member": "Lu_W", "note": "HSE06's gap is 2.08 eV. At the charge +1, r²SCAN+rVV10 has another shape or spin than HSE06, and rev-vdW-DF2 starts from that.", "HSE06": -1.15, "screened hybrid": -1.12, "r²SCAN+rVV10": -1.04, "rev-vdW-DF2": -0.99}, {"member": "Hf_W", "note": "HSE06's gap is 2.08 eV.", "HSE06": -1.13, "screened hybrid": -1.09, "r²SCAN+rVV10": -1.03, "rev-vdW-DF2": -1.02}, {"member": "Ta_W", "note": "HSE06's gap is 2.08 eV. The defect overlaps its images, so this value depends on the cell's size.", "HSE06": -1.26, "screened hybrid": -1.21}, {"member": "Re_W", "note": "HSE06's gap is 2.08 eV.", "HSE06": 0.16, "screened hybrid": 0.17, "r²SCAN+rVV10": 0.17, "rev-vdW-DF2": 0.17}, {"member": "Os_W", "note": "HSE06's gap is 2.08 eV.", "HSE06": -0.35, "screened hybrid": -0.28, "r²SCAN+rVV10": -0.28, "rev-vdW-DF2": -0.34}, {"member": "Ir_W", "note": "HSE06's gap is 2.08 eV.", "HSE06": -0.26, "screened hybrid": -0.26, "r²SCAN+rVV10": -0.27, "rev-vdW-DF2": -0.27}, {"member": "Pt_W", "note": "HSE06's gap is 2.08 eV.", "HSE06": -0.71, "screened hybrid": -0.69, "r²SCAN+rVV10": -0.68, "rev-vdW-DF2": -0.69}, {"member": "Au_W", "note": "HSE06's gap is 2.08 eV.", "HSE06": -0.6, "screened hybrid": -0.57, "r²SCAN+rVV10": -0.55}, {"member": "Hg_W", "note": "HSE06's gap is 2.08 eV.", "HSE06": -0.79, "screened hybrid": -0.76, "r²SCAN+rVV10": -0.74, "rev-vdW-DF2": -0.7}, {"member": "Tl_W", "note": "HSE06's gap is 2.08 eV.", "HSE06": -0.95, "screened hybrid": -0.92, "r²SCAN+rVV10": -0.89, "rev-vdW-DF2": -0.82}, {"member": "Pb_W", "note": "HSE06's gap is 2.08 eV. At the charge +1, r²SCAN+rVV10 has another shape or spin than HSE06, and rev-vdW-DF2 starts from that.", "HSE06": -0.79, "screened hybrid": -0.77, "r²SCAN+rVV10": -0.8, "rev-vdW-DF2": -0.83}, {"member": "Bi_W", "note": "HSE06's gap is 2.08 eV.", "HSE06": -0.89, "screened hybrid": -0.86, "r²SCAN+rVV10": -0.83, "rev-vdW-DF2": -0.85}]}, {"quantity": "the (0/-1) level, in eV above the middle of each method's own gap", "methods_and_checks": ["Plane-wave DFT, of single defects or pairs in free-standing monolayers, in cells of 72 to 252 sites at Γ, with no spin–orbit coupling. Each charge's lowest shape and spin was searched for, and charged cells are corrected to a lone defect. HSE06, r²SCAN+rVV10 and rev-vdW-DF2 are relaxed on their own lattices. The screened hybrid, whose exact exchange follows the sheet's screening, is a single point on HSE06's structure. X_Y is X on a site of Y, v a vacancy, ad an adatom and i an interstitial. The levels missed their lab check, by about 15% of the gap against 12 that were measured on substrates, and ordered those no better than chance. HSE06's type of doping was right in 24 of 26 cases. No formation energy was checked against a measurement."], "members": [{"member": "v_W", "note": "HSE06's gap is 2.08 eV. At the charge -1, r²SCAN+rVV10 has another shape or spin than HSE06, and rev-vdW-DF2 starts from that.", "HSE06": 0.07, "screened hybrid": 0.09, "r²SCAN+rVV10": 0.1, "rev-vdW-DF2": 0.12}, {"member": "Li_W", "note": "HSE06's gap is 2.08 eV. At the charge -1, r²SCAN+rVV10 has another shape or spin than HSE06, and rev-vdW-DF2 starts from that.", "HSE06": 0.0, "r²SCAN+rVV10": 0.03, "rev-vdW-DF2": 0.05}, {"member": "Be_W", "note": "HSE06's gap is 2.08 eV.", "HSE06": 0.03, "screened hybrid": 0.05, "r²SCAN+rVV10": 0.07, "rev-vdW-DF2": 0.1}, {"member": "B_W", "note": "HSE06's gap is 2.08 eV.", "HSE06": -0.03, "r²SCAN+rVV10": 0.05}, {"member": "C_W", "note": "HSE06's gap is 2.08 eV. At the charge 0, r²SCAN+rVV10 has another shape or spin than HSE06, and rev-vdW-DF2 starts from that. At the charge -1, r²SCAN+rVV10 has another shape or spin than HSE06, and rev-vdW-DF2 starts from that.", "HSE06": 0.07, "screened hybrid": 0.09, "r²SCAN+rVV10": 0.17, "rev-vdW-DF2": 0.23}, {"member": "N_W", "note": "HSE06's gap is 2.08 eV.", "HSE06": -0.12, "screened hybrid": -0.11, "r²SCAN+rVV10": -0.11, "rev-vdW-DF2": -0.1}, {"member": "Na_W", "note": "HSE06's gap is 2.08 eV.", "HSE06": -0.03, "r²SCAN+rVV10": -0.01, "rev-vdW-DF2": 0.01}, {"member": "Mg_W", "note": "HSE06's gap is 2.08 eV. At the charge 0, r²SCAN+rVV10 has another shape or spin than HSE06, and rev-vdW-DF2 starts from that.", "HSE06": -0.12, "screened hybrid": -0.1, "r²SCAN+rVV10": -0.07, "rev-vdW-DF2": 0.0}, {"member": "Al_W", "note": "HSE06's gap is 2.08 eV.", "HSE06": 0.07, "screened hybrid": 0.09, "r²SCAN+rVV10": 0.1, "rev-vdW-DF2": 0.05}, {"member": "Si_W", "note": "HSE06's gap is 2.08 eV.", "HSE06": 0.09, "screened hybrid": 0.12, "r²SCAN+rVV10": 0.13, "rev-vdW-DF2": 0.07}, {"member": "P_W", "note": "HSE06's gap is 2.08 eV.", "HSE06": 0.0, "screened hybrid": 0.04, "r²SCAN+rVV10": 0.04, "rev-vdW-DF2": 0.03}, {"member": "K_W", "note": "HSE06's gap is 2.08 eV.", "HSE06": -0.12, "screened hybrid": -0.11, "r²SCAN+rVV10": -0.09, "rev-vdW-DF2": -0.06}, {"member": "Ca_W", "note": "HSE06's gap is 2.08 eV.", "HSE06": -0.16, "screened hybrid": -0.14, "r²SCAN+rVV10": -0.09, "rev-vdW-DF2": -0.08}, {"member": "Sc_W", "note": "HSE06's gap is 2.08 eV. At the charge -1, r²SCAN+rVV10 has another shape or spin than HSE06, and rev-vdW-DF2 starts from that.", "HSE06": -0.13, "screened hybrid": -0.11, "r²SCAN+rVV10": -0.11, "rev-vdW-DF2": -0.15}, {"member": "Ti_W", "note": "HSE06's gap is 2.08 eV.", "HSE06": -0.28, "screened hybrid": -0.25, "r²SCAN+rVV10": -0.22, "rev-vdW-DF2": -0.25}, {"member": "V_W", "note": "HSE06's gap is 2.08 eV. In r²SCAN+rVV10 with spin–orbit coupling a carrier spreads over the cell, unlike in HSE06.", "HSE06": -0.39, "screened hybrid": -0.39, "r²SCAN+rVV10": -0.35, "rev-vdW-DF2": -0.34}, {"member": "Cr_W", "note": "HSE06's gap is 2.08 eV.", "screened hybrid": 0.53, "r²SCAN+rVV10": 0.57, "rev-vdW-DF2": 0.77}, {"member": "Mn_W", "note": "HSE06's gap is 2.08 eV.", "HSE06": 0.33, "screened hybrid": 0.36, "r²SCAN+rVV10": 0.37, "rev-vdW-DF2": 0.5}, {"member": "Fe_W", "note": "HSE06's gap is 2.08 eV.", "screened hybrid": 0.25, "r²SCAN+rVV10": 0.24, "rev-vdW-DF2": 0.43}, {"member": "Co_W", "note": "HSE06's gap is 2.08 eV.", "HSE06": 0.13, "screened hybrid": 0.19, "r²SCAN+rVV10": 0.24}, {"member": "Ni_W", "note": "HSE06's gap is 2.08 eV. At the charge -1, r²SCAN+rVV10 has another shape or spin than HSE06, and rev-vdW-DF2 starts from that.", "HSE06": 0.14, "screened hybrid": 0.29, "r²SCAN+rVV10": 0.27, "rev-vdW-DF2": 0.2}, {"member": "Cu_W", "note": "HSE06's gap is 2.08 eV. At the charge 0, r²SCAN+rVV10 has another shape or spin than HSE06, and rev-vdW-DF2 starts from that.", "HSE06": 0.08, "screened hybrid": 0.11, "r²SCAN+rVV10": 0.1, "rev-vdW-DF2": 0.22}, {"member": "Zn_W", "note": "HSE06's gap is 2.08 eV.", "HSE06": -0.09, "screened hybrid": -0.06, "r²SCAN+rVV10": -0.04, "rev-vdW-DF2": 0.01}, {"member": "Ga_W", "note": "HSE06's gap is 2.08 eV.", "HSE06": 0.12, "screened hybrid": 0.15, "r²SCAN+rVV10": 0.15, "rev-vdW-DF2": 0.05}, {"member": "Ge_W", "note": "HSE06's gap is 2.08 eV. At the charge 0, r²SCAN+rVV10 has another shape or spin than HSE06, and rev-vdW-DF2 starts from that.", "HSE06": -0.01, "screened hybrid": 0.07, "r²SCAN+rVV10": 0.05}, {"member": "As_W", "note": "HSE06's gap is 2.08 eV.", "HSE06": 0.08, "screened hybrid": 0.09, "r²SCAN+rVV10": 0.08}, {"member": "Se_W", "note": "HSE06's gap is 2.08 eV.", "HSE06": 0.25, "screened hybrid": 0.28, "r²SCAN+rVV10": 0.3, "rev-vdW-DF2": 0.33}, {"member": "Sr_W", "note": "HSE06's gap is 2.08 eV.", "HSE06": -0.17, "screened hybrid": -0.15, "r²SCAN+rVV10": -0.09, "rev-vdW-DF2": -0.08}, {"member": "Zr_W", "note": "HSE06's gap is 2.08 eV.", "HSE06": -0.34, "screened hybrid": -0.31, "r²SCAN+rVV10": -0.27, "rev-vdW-DF2": -0.28}, {"member": "Nb_W", "note": "HSE06's gap is 2.08 eV. The defect overlaps its images, so this value depends on the cell's size. In r²SCAN+rVV10 it moves by -0.15 eV from Γ to the zone's boundary. In r²SCAN+rVV10, rev-vdW-DF2 and r²SCAN+rVV10 with spin–orbit coupling a carrier spreads over the cell, unlike in HSE06.", "HSE06": -0.53, "screened hybrid": -0.48, "r²SCAN+rVV10": -0.41, "rev-vdW-DF2": -0.37}, {"member": "Mo_W", "note": "HSE06's gap is 2.08 eV.", "HSE06": 1.26, "screened hybrid": 1.27}, {"member": "Ru_W", "note": "HSE06's gap is 2.08 eV.", "HSE06": 0.78, "screened hybrid": 0.8, "r²SCAN+rVV10": 0.77, "rev-vdW-DF2": 0.77}, {"member": "Rh_W", "note": "HSE06's gap is 2.08 eV.", "HSE06": 0.31, "screened hybrid": 0.34, "r²SCAN+rVV10": 0.33, "rev-vdW-DF2": 0.25}, {"member": "Pd_W", "note": "HSE06's gap is 2.08 eV.", "HSE06": 0.34, "screened hybrid": 0.36, "r²SCAN+rVV10": 0.34, "rev-vdW-DF2": 0.3}, {"member": "Ag_W", "note": "HSE06's gap is 2.08 eV. At the charge 0, r²SCAN+rVV10 has another shape or spin than HSE06, and rev-vdW-DF2 starts from that.", "HSE06": 0.17, "screened hybrid": 0.19, "r²SCAN+rVV10": 0.17}, {"member": "Cd_W", "note": "HSE06's gap is 2.08 eV.", "screened hybrid": 0.0, "rev-vdW-DF2": 0.08}, {"member": "In_W", "note": "HSE06's gap is 2.08 eV.", "HSE06": 0.16, "screened hybrid": 0.18, "r²SCAN+rVV10": 0.18, "rev-vdW-DF2": 0.11}, {"member": "Sn_W", "note": "HSE06's gap is 2.08 eV.", "HSE06": 0.05, "screened hybrid": 0.07, "r²SCAN+rVV10": 0.07, "rev-vdW-DF2": 0.01}, {"member": "Sb_W", "note": "HSE06's gap is 2.08 eV.", "HSE06": -0.03, "r²SCAN+rVV10": 0.03, "rev-vdW-DF2": -0.01}, {"member": "Ba_W", "note": "HSE06's gap is 2.08 eV. At the charge -1, r²SCAN+rVV10 has another shape or spin than HSE06, and rev-vdW-DF2 starts from that.", "HSE06": -0.1, "screened hybrid": -0.07, "r²SCAN+rVV10": -0.01}, {"member": "La_W", "note": "HSE06's gap is 2.08 eV. At the charge -1, r²SCAN+rVV10 has another shape or spin than HSE06, and rev-vdW-DF2 starts from that.", "HSE06": -0.09, "screened hybrid": -0.06, "r²SCAN+rVV10": -0.05, "rev-vdW-DF2": -0.11}, {"member": "Lu_W", "note": "HSE06's gap is 2.08 eV. At the charge -1, r²SCAN+rVV10 has another shape or spin than HSE06, and rev-vdW-DF2 starts from that.", "HSE06": -0.13, "screened hybrid": -0.11, "r²SCAN+rVV10": -0.11, "rev-vdW-DF2": -0.16}, {"member": "Hf_W", "note": "HSE06's gap is 2.08 eV.", "HSE06": -0.32, "screened hybrid": -0.29, "r²SCAN+rVV10": -0.25, "rev-vdW-DF2": -0.27}, {"member": "Ta_W", "note": "HSE06's gap is 2.08 eV. The defect overlaps its images, so this value depends on the cell's size. In r²SCAN+rVV10 it moves by -0.13 eV from Γ to the zone's boundary. In rev-vdW-DF2 and r²SCAN+rVV10 with spin–orbit coupling a carrier spreads over the cell, unlike in HSE06.", "HSE06": -0.51, "screened hybrid": -0.47, "r²SCAN+rVV10": -0.4, "rev-vdW-DF2": -0.36}, {"member": "Re_W", "note": "HSE06's gap is 2.08 eV.", "HSE06": 0.92, "screened hybrid": 0.95, "r²SCAN+rVV10": 0.92, "rev-vdW-DF2": 0.81}, {"member": "Os_W", "note": "HSE06's gap is 2.08 eV.", "HSE06": 0.93, "screened hybrid": 0.93, "r²SCAN+rVV10": 0.9, "rev-vdW-DF2": 0.89}, {"member": "Ir_W", "note": "HSE06's gap is 2.08 eV.", "HSE06": 0.39, "screened hybrid": 0.38, "r²SCAN+rVV10": 0.36, "rev-vdW-DF2": 0.34}, {"member": "Pt_W", "note": "HSE06's gap is 2.08 eV.", "HSE06": 0.33, "screened hybrid": 0.35, "r²SCAN+rVV10": 0.34, "rev-vdW-DF2": 0.29}, {"member": "Au_W", "note": "HSE06's gap is 2.08 eV.", "HSE06": 0.32, "screened hybrid": 0.34, "r²SCAN+rVV10": 0.31, "rev-vdW-DF2": 0.2}, {"member": "Hg_W", "note": "HSE06's gap is 2.08 eV.", "HSE06": 0.05, "screened hybrid": 0.07, "r²SCAN+rVV10": 0.09, "rev-vdW-DF2": 0.13}, {"member": "Tl_W", "note": "HSE06's gap is 2.08 eV.", "HSE06": 0.22, "screened hybrid": 0.24, "r²SCAN+rVV10": 0.23, "rev-vdW-DF2": 0.16}, {"member": "Pb_W", "note": "HSE06's gap is 2.08 eV.", "HSE06": 0.03, "screened hybrid": 0.06, "r²SCAN+rVV10": 0.07, "rev-vdW-DF2": 0.03}, {"member": "Bi_W", "note": "HSE06's gap is 2.08 eV.", "screened hybrid": 0.03, "rev-vdW-DF2": -0.03}]}]}